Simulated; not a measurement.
{"step": "Cu(CH3)* + H* → Cu* + CH4*", "face": "θ-CuAl₂(101)", "about": "Part of a network of reactions for the thermal atomic layer deposition of CuAl2 on itself. The slab was cut from the crystal at rev-vdW-DF2's lattice (a = 6.044, c = 4.870 Å), and is 6.3 Å thick, with its lowest 42% of atoms held and Al and Cu outermost. In rev-vdW-DF2 its surface energy is 20% above that of the lowest face that was tried, (001), at chemical potentials midway between those of the film's equilibria with its two neighbouring solids. In rev-vdW-DF2's tests of this slab with Cl, CO and an adatom, a finer k-mesh than the energies' moved an energy of adsorption by up to 0.03 eV (2.5%), a wider cell (where the site was the same) by 0.01 eV (1.1%), and more held layers by 0.11 eV (10.4%), where the percentages are of those energies' mean size. By rev-vdW-DF2's static energies this ending would take up more Al even at the film's Al-poor limit, so a lone fragment here binds to a face that would probably be partly covered. The film is taken to be this form of the crystal, though it may grow in another, or be amorphous.", "method": "Plane-wave PAW DFT in our DFT code. rev-vdW-DF2 made the structures and vibrations, from starts that learned potentials proposed, and r²SCAN+rVV10, optB88-vdW and RPBE are single points on those structures. optB88-vdW is close kin to rev-vdW-DF2, so their agreement shows little, and RPBE has no dispersion, so it binds large fragments too weakly. A star marks what is adsorbed. Each fragment is alone in its cell on a clean face, where a film that grows is crowded and rough. Energies are electronic, with no zero-point energy unless they say so. The slab is Al48Cu24, with its lowest 30 atoms held, in a cell of 1.41 nm² by 25 Å, with a dipole correction. Its k-mesh is 2×2 shifted for structures and 3×3 shifted for energies, which are extrapolated from a Gaussian smearing of 0.2 eV. Each energy had a search for lower electronic states. rev-vdW-DF2's also tested for a magnet, and the other methods have spin only where it found one. Wavenumbers are with the slab held still, so by the reduced mass the stretch of a bond to one of its atoms is too low, by up to about half where that atom is much the lighter. Reactants and products are each at their lowest found, and apart, from runs that aren't among those timed here. Atoms count as bonded within 1.22 times the sum of their covalent radii plus 0.1 Å, and hollows of different stacking aren't told apart.", "search": "The learned potential PET-MAD began 18 scans and 40 guesses with the bonds half made, and refined the lowest, which it also tried at 24 other places. Another learned potential climbed from 32 copies of the lowest tops. DFT tried 1 of the lowest paths, and a lower one may exist. Moves between sites and conformers are taken to be faster than the step. One calculator jumped between all these structures, which is the likely cause of any warning on its trajectory's energy.", "known_errors": ["Against 15 barriers of small molecules on Ru, Rh, Ir and NiAl, derived from measurements (three are those of functionals that match molecular beams, one of them RPBE), the mean absolute error was 0.41 eV (46% of the mean size) in rev-vdW-DF2, 0.50 (55%) in r²SCAN+rVV10, 0.35 (39%) in optB88-vdW and 0.16 (18%) in RPBE. On average rev-vdW-DF2 put the 7 from the gas 0.56 eV (77%) too low, the 5 splittings on the surface 0.29 eV (31%) too low and the 3 recombinations 0.28 eV (22%) too high. In rev-vdW-DF2, 29 differences between them of over 0.2 eV (0.87 on average) were 58% off, and 86% had the right sign. So rev-vdW-DF2 missed our pass mark (0.2 eV and 25%, with differences under 50% off and 85% right in sign). RPBE met it. Trends between faces are barely tested. No measured case had a halogen, a precursor or a large ligand, or was on Mo or a silicide.", "In all 26 whole reactions that were checked against tabulated enthalpies (of metal halides, carbonyls and RuO₄), all four methods put the way from the gaseous precursor to the film too far uphill, by a mean 1.6 to 1.9 eV a molecule (47% to 57% of the mean size). Their spread doesn't show this error, and how it's shared among the steps is unknown.", "A random 162 steps were searched again on PET-MAD alone, about three times as hard and from another seed. In rev-vdW-DF2 its top was over 0.1 eV lower (about 14% of a typical barrier) in 24, and that much higher in 11. Only 10 of the lower ones were converged saddles that lead to the products, and those were at most 0.5 eV lower.", "As a test of the program alone, VASP made r²SCAN+rVV10 single points on the same structures for 1099 steps of smaller fragments without spin. Its barriers differed from our DFT code's by a mean 0.004 eV (0.6% of their mean size), and by at most 0.03."], "outcome": "The top is a saddle that was converged on DFT's forces, with a negative curvature along its mode. DFT relaxations from its two sides gave the structures before and after it. Those could stop at 0.05 eV/Å, so either may be a shelf and no true minimum.", "top_above_the_reactants_eV": {"rev-vdW-DF2": 1.16, "r²SCAN+rVV10": 1.4, "optB88-vdW": 1.2, "RPBE": 1.1, "range": "0.30 eV, 25% of their mean size (0.24 eV without RPBE)"}, "reaction_energy_eV": {"rev-vdW-DF2": -0.4, "r²SCAN+rVV10": -0.12, "optB88-vdW": -0.45, "RPBE": -0.71, "range": "0.59 eV, 140% of their mean size (0.33 eV without RPBE)", "signs": "agree"}, "rates": {"about": "By transition-state theory, at kT/h over the highest in free energy of the top and the two sides, with no tunnelling, diffusion or count of equivalent paths. Where two fragments meet, a constant is per site, and is to be multiplied by both coverages. The adsorbate's atoms vibrate harmonically on a rigid slab, with imaginary modes and those under 50 cm⁻¹ raised to that, which understates the entropy of what is loosely bound.", "°C": [200, 300, 400], "forward": {"rev-vdW-DF2_zero_point_change_to_the_top_eV": -0.03, "rev-vdW-DF2_prefactor_over_the_top_at_300_°C_per_s": "4.4e+13", "log10_rate_constant_per_s": {"rev-vdW-DF2": [1.5, 3.7, 5.2], "r²SCAN+rVV10": [-1.0, 1.6, 3.4], "optB88-vdW": [1.1, 3.3, 4.9], "RPBE": [2.1, 4.2, 5.6], "range": [3.1, 2.6, 2.2], "range_without_RPBE": [2.5, 2.1, 1.8]}}, "backward": {"rev-vdW-DF2_zero_point_change_to_the_top_eV": -0.15, "rev-vdW-DF2_prefactor_over_the_top_at_300_°C_per_s": "4.8e+10", "log10_rate_constant_per_s": {"rev-vdW-DF2": [-4.4, -1.7, 0.1], "r²SCAN+rVV10": [-3.9, -1.4, 0.4], "optB88-vdW": [-5.3, -2.5, -0.6], "RPBE": [-7.0, -3.9, -1.8], "range": [3.1, 2.5, 2.2], "range_without_RPBE": [1.4, 1.1, 1.0]}}}, "in_rev-vdW-DF2": {"apart": {"Cu(CH3)*": "Cu to 5 Al and 1 Cu; C to 1 Al", "H*": "H to 1 Al and 1 Cu", "Cu*": "Cu to 5 Al and 1 Cu", "CH4*": "no bond to the slab"}, "along_the_path": {"before": {"eV_against_the_top_on_the_structures_mesh": -0.85, "parting_Cu1–C2_Å": 2.19, "forming_C2–H6_Å": 3.36, "bonded": "Cu to 5 Al and 1 Cu; C to 1 Al; H to 1 Al and 1 Cu"}, "top": {"eV_against_the_top_on_the_structures_mesh": 0.0, "parting_Cu1–C2_Å": 2.09, "forming_C2–H6_Å": 1.77, "bonded": "Cu to 5 Al and 1 Cu; H to 1 Cu"}, "after": {"eV_against_the_top_on_the_structures_mesh": -1.51, "parting_Cu1–C2_Å": 3.57, "forming_C2–H6_Å": 1.1, "bonded": "Cu to 5 Al and 1 Cu"}}, "at_the_top": {"bonds_to_the_slab_Å": {"Cu1–Al(s)": [2.45, 2.56, 2.56, 2.76, 2.88], "Cu1–Cu(s)": [2.6], "H6–Cu(s)": [1.81]}, "own_bonds_Å": {"Cu1–C2": 2.09, "C2–H3": 1.1, "C2–H4": 1.09, "C2–H5": 1.1, "Cu1–H6": 1.57}, "bader_charge_e": -0.87, "bader_charges_e": {"Cu1": -0.63, "C2": -0.23, "H3": 0.02, "H4": 0.02, "H5": 0.03, "H6": -0.07}, "work_function_eV": {"clean": 4.6, "with_it": 4.47}, "d_band_centre_of_the_bonded_atoms_when_clean_eV": -3.3, "largest_move_of_a_slab_atom_Å": 0.17, "wavenumbers_cm-1": "834i 66 75 110 115 135 165 250 400 725 801 1118 1387 1404 1527 2951 3045 3070", "structure_Å": "Cu1 0.00 0.00 0.38; C2 0.18 -0.37 2.43; H3 0.92 0.22 2.99; H4 0.32 -1.44 2.63; H5 -0.83 -0.04 2.71; H6 1.37 -0.15 1.14; Al(s) 0.51 0.35 -1.99; Al(s) -1.52 1.81 -0.61; Al(s) 1.56 -2.14 -0.76; Cu(s) 2.52 0.22 -0.22; Al(s) 1.25 2.43 -0.05; Al(s) -1.94 -1.61 -0.02"}}, "run_times": ["a search for a fragment's poses with the learned potential PET-MAD (77 atoms): 221 s on 16 vCPUs (Intel Xeon).", "a search for a step's saddles with the learned potential PET-MAD (78 atoms): 2,399 s on 16 vCPUs (Intel Xeon).", "rev-vdW-DF2 search for a saddle and its ends in our DFT code, with the learned potential PET-MAD choosing the steps (78 atoms): 688 s on 16 vCPUs (AMD EPYC).", "rev-vdW-DF2 relaxation of a slab in our DFT code (72 atoms): 53 s on 16 vCPUs (Intel Xeon).", "rev-vdW-DF2 single point on a slab in our DFT code, with a search for lower electronic states, 3 runs (72 to 78 atoms): 18 to 295 s each on 16 vCPUs (AMD EPYC, Intel Xeon).", "r²SCAN+rVV10 single point on a slab in our DFT code, with a search for lower electronic states, 2 runs (72 to 78 atoms): 142 to 322 s each on 16 vCPUs (AMD EPYC, Intel Xeon).", "optB88-vdW single point on a slab in our DFT code, with a search for lower electronic states, 2 runs (72 to 78 atoms): 32 to 50 s each on 16 vCPUs (Intel Xeon).", "RPBE single point on a slab in our DFT code, with a search for lower electronic states, 2 runs (72 to 78 atoms): 27 to 31 s each on 16 vCPUs (AMD EPYC, Intel Xeon).", "searches for saddles and their ends with a learned potential, and not DFT (78 atoms): 11 s on one shared H100.", "rev-vdW-DF2 force constants of an adsorbate by finite differences in our DFT code (78 atoms): 561 s on 16 vCPUs (Intel Xeon)."]}